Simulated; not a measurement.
{"formula": "Hg2In2PaI6", "space_group": "C2/m", "property": "band gap", "method": {"name": "HSE06, without phonons or spin–orbit coupling", "program": "dft", "known_error": "We have no test on such magnets, and in our tests on four magnetic dioxides of actinides HSE06 missed the measured gap by 0.3 eV on average."}, "notes": ["Whether the gap is direct is judged in the zone of the magnetic cell, which is twice as large as the crystal's primitive cell and folds its bands.", "Spin–orbit coupling, which is left out, splits a partly filled f shell, and may change this gap markedly.", "The remaining notes are on the crystal's structure and ground state.", "Few compounds of Pa have been made, so a missing competing phase is likelier than usual.", "A partly filled 5f shell has several states in r²SCAN, and a calculation can end in one that is up to 0.1 eV per atom above the lowest, with another gap and another ranking of the magnetic orders.", "r²SCAN puts the filled 5f levels of protactinium too high and the empty ones too low, so the real gap may be much wider than r²SCAN's, as it was by 1.5 to 2 eV in our tests of three dioxides.", "r²SCAN+rVV10 can choose the wrong magnetic order, or give one to a crystal that really has none."], "caution": "The crystal's structure or ground state is in some doubt; see the notes after the results.", "values": {"band_gap_eV": 2.56, "gap_type": "direct", "least_direct_gap_eV": 2.56, "band_gap_with_spin_orbit_eV": null}, "structure": {"cell": {"a": 7.605, "b": 16.209, "c": 8.729, "beta": 119.54}, "sites": [["Hg", "4g", 0, 0.1794, 0], ["In", "4h", 0, 0.3281, 0.5], ["Pa", "2c", 0, 0, 0.5], ["I", "4i", 0.2216, 0, 0.2889], ["I", "8j", 0.2737, 0.1337, 0.7404]], "relaxed_in": "r²SCAN+rVV10", "starting_structure": "a calculated one from the Alexandria database"}, "ground_state": {"method": "r²SCAN+rVV10", "program": "dft", "energy_above_hull_meV_per_atom": 97, "band_gap_eV": 1.1, "band_gap_with_spin_orbit_eV": 0.93, "magnetic_order": "antiferromagnetic", "kind_of_order_is_decided_in_this_method": false}, "notes_on_the_results": {"notes": ["HSE06 with spin–orbit coupling isn't set up here for magnets. The change that the coupling makes in r²SCAN+rVV10 would leave a gap of 2.39 eV, but what it does to this partly filled shell there needn't hold in HSE06.", "The remaining notes are on the crystal's structure and ground state.", "The crystal's relaxation moved far from the starting structure.", "The crystal's strongest bonds, judged by their lengths, formed layers before its relaxation, and now form a three-dimensional network.", "The ground state's moments on protactinium are the spins alone, without the orbital moments that spin–orbit coupling brings. The real moments on protactinium, and their order, may be quite different, or they may vanish.", "The magnetic order is undecided, since the lowest states are too close to rank with confidence. The spins lie 7.6 Å or more apart and hardly couple, so they would be paramagnetic at all but the lowest temperatures.", "The ground state's band edges weren't searched for again with spin–orbit coupling, so its gap with that may be too wide."]}, "run_times": {"this_property": ["HSE06 single point with band energies, 2 runs (22 atoms, 6 k-points, bands at 8 k-points, spin-polarised): 16 to 21 min each on 32 vCPUs (Intel Xeon).", "PBEsol+U single point, 2 runs (22 atoms, 4 k-points, spin-polarised): 47 to 61 s each on 4 vCPUs (Intel Xeon).", "PBEsol+U search for the lowest filling of the orbitals (22 atoms, 4 k-points, spin-polarised, light settings): 16 min on 4 vCPUs (Intel Xeon).", "Together these used 21 vCPU-hours."]}}